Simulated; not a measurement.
{"formula": "ZnIr2Se4", "space_group": "Fd-3m", "property": "Seebeck coefficient against doping and temperature", "of": {"carriers": "electrons"}, "method": {"name": "Boltzmann equation at a constant relaxation time, on r²SCAN's bands with spin–orbit coupling", "program": "The DFT code and BoltzTraP2 26.3.1", "known_error": "In our tests on 18 doped crystals with gaps under 1 eV in r²SCAN, it missed 76 measured coefficients by 24 μV/K in the median, and nine in ten by under 100."}, "notes": ["BoltzTraP2 interpolated the bands from 78 k-points that symmetry leaves distinct, and misses further points near the edges by about 1 meV.", "Each mass is that of one parabolic band with as many electrons and the same conductivity or Seebeck coefficient. Those are of the electrons alone, and count the undoped crystal's own among them.", "While one sign of carrier conducts, the coefficient depends on how the relaxation time changes with energy, and not on its length. The second set of values has scattering in proportion to the density of states, which in doped crystals missed measurements by more, nearly always falling short, and sometimes had the wrong sign.", "Doping only moves the Fermi level in the static crystal's bands, which is crude at 10²¹ per cm³. Phonon drag and polarons are left out, and whether the crystal can be so doped or so heated isn't calculated."], "caution": "Some of these results are doubtful; see the notes after them.", "values": {"net_doping_per_cm3": [1e+18, 1e+19, 1e+20, 1e+21], "seebeck_coefficient_microvolt_per_K": {"300 K": [-497, -302, -131, -55], "600 K": [-605, -410, -224, -103], "900 K": [-436, -472, -294, -142]}, "seebeck_coefficient_with_scattering_by_density_of_states_microvolt_per_K": {"300 K": [-442, -247, -83, -4], "600 K": [-534, -337, -151, -26], "900 K": [-488, -392, -204, -54]}, "conductivity_over_relaxation_time_1e18_per_ohm_m_s": {"300 K": [0.075, 0.74, 6.6, 49], "600 K": [0.063, 0.62, 5.9, 48], "900 K": [0.15, 0.56, 5.3, 45]}, "undoped_seebeck_coefficient_microvolt_per_K": {"600 K": -513, "900 K": -360}, "undoped_seebeck_coefficient_with_scattering_by_density_of_states_microvolt_per_K": {"600 K": -740, "900 K": -490}, "undoped_conductivity_over_relaxation_time_1e18_per_ohm_m_s": {"600 K": 0.0041, "900 K": 0.12}, "undoped_carriers_of_each_sign_per_cm3": {"600 K": 5.3e+16, "900 K": 1.8e+18}, "fermi_level_above_the_conduction_band_bottom_eV": {"300 K": [-0.09, -0.03, 0.06, 0.25], "600 K": [-0.24, -0.12, 0.02, 0.23], "900 K": [-0.35, -0.23, -0.05, 0.2]}, "conductivity_mass_in_electron_masses": {"300 K": [0.38, 0.38, 0.43, 0.57], "600 K": [0.45, 0.45, 0.48, 0.59], "900 K": [0.52, 0.52, 0.53, 0.63]}, "seebeck_mass_in_electron_masses": {"300 K": [1.0, 1.0, 1.1, 1.8], "600 K": [1.2, 1.2, 1.3, 1.9], "900 K": [1.4, 1.5, 1.5, 1.9]}, "highest_power_factor_over_relaxation_time_1e10_W_per_m_K2_s": {"300 K": 15, "600 K": 51, "900 K": 90}, "doping_at_that_power_factor_per_cm3": {"300 K": 1e+21, "600 K": 1e+21, "900 K": 1e+21}, "seebeck_coefficient_at_that_power_factor_microvolt_per_K": {"300 K": -55, "600 K": -103, "900 K": -142}, "with_a_coefficient_of_at_least_100_microvolt_per_K": {"highest_power_factor_over_relaxation_time_1e10_W_per_m_K2_s": {"300 K": 11}, "doping_at_that_power_factor_per_cm3": {"300 K": 1e+20}, "seebeck_coefficient_at_that_power_factor_microvolt_per_K": {"300 K": -120}}, "gap_of_these_bands_eV": 0.9}, "structure": {"origin_choice": 2, "cell": {"a": 10.5}, "sites": [["Zn", "8a", 0.125, 0.125, 0.125], ["Ir", "16d", 0.5, 0.5, 0.5], ["Se", "32e", 0.2632, 0.2632, 0.2632]], "relaxed_in": "r²SCAN", "starting_structure": "a calculated one from the Open Quantum Materials Database"}, "ground_state": {"method": "r²SCAN", "program": "dft", "energy_above_hull_meV_per_atom": 25, "magnetic_order": "none"}, "notes_on_the_results": {"notes": ["The undoped crystal's own electrons and holes change the coefficient by 10 μV/K or more up to 10¹⁹ per cm³ at 900 K, and the second set's often at heavier doping and lower temperature too. Those values hang on the gap, and on giving electrons and holes the same relaxation time. r²SCAN usually makes a gap too narrow. HSE06 gives these bands a gap of 1.59 eV.", "The bands have a gap of 0.90 eV, against a gap of 0.90 eV without spin–orbit coupling.", "Within 0.3 eV of their bottom, the conduction bands have minima at a point near k = (0.89, 0, 0) (6 valleys) and at X (3 valleys, shared by 2 bands, 0.24 eV higher). Here k is in the reciprocal axes of the conventional cell. Valleys with a barrier of under 15 meV between them count as one.", "The undoped values hang on the gap, and the coefficient above all on the assumption that electrons and holes have the same relaxation time. At 600 K they hold only for a perfect crystal, since a real one's defects can outnumber so few carriers. At 300 K the gap is too wide for the sums to give them.", "The highest power factor is sought among the dopings of 10¹⁷ to 10²¹ per cm³ that give the coefficient the carriers' own sign, and leave the Fermi level within 0.5 eV of the gap. At 300, 600 and 900 K it is still rising at one of those limits. At 300 K its coefficient is under 100 μV/K in size, so the carriers' own conduction of heat would leave a poor thermoelectric.", "The remaining notes are on the crystal's structure and ground state.", "At its size, the gap in r²SCAN is typically 20 to 40% too narrow, by our tests, and can be under half the real one."]}, "run_times": {"this_property": ["r²SCAN+SOC single point with band energies, 4 runs (14 atoms, 4×4×4 k-mesh): from 7 s (bands at 8 k-points) to 38 s (bands at 50 k-points) on 16 vCPUs, summing to 88 s.", "BoltzTraP2, band interpolation and Boltzmann transport (14 atoms, 11 bands, 78 irreducible k-points): 5 s on 4 vCPUs (Intel Xeon).", "BoltzTraP2, band interpolation and search for valleys (14 atoms, 11 bands, 78 irreducible k-points): 5 s on 4 vCPUs (Intel Xeon).", "Together these used 24 vCPU-minutes."]}}